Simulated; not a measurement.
{"formula": "Ge3N4", "space_group": "P31c", "property": "surface energy and band edges", "of": {"face": "(1 1 -2 0)", "terminations": ["half a plane of N, with Ge at 0.24 Å beneath it as cut", "half a plane of N, with Ge at 0.33 Å beneath it as cut"]}, "method": {"name": "r²SCAN on a slab, with HSE06 for the band edges that are marked so", "program": "dft", "known_error": "In our tests on ten faces, ionisation energies were on average 0.4 eV off in HSE06 and 0.8 in r²SCAN, and up to 1.1 and 1.7 too low (MgO), and seven faces' affinities 0.3 and 0.4 eV off on average, and up to 0.9 and 1.2; the surface energy is untested."}, "notes": ["The band edges are the crystal's own, and leave out the face's states in the gap, which either side may hold.", "The cut leaves half of one plane on each side, and a face that ends in a whole plane can have very different values.", "The cut breaks 9.5 Ge–N (1.83 to 1.84 Å) bonds per nm², for the two new faces together.", "The slab's two sides differ, so its energy and stress are their means, and any pair of numbers is in the order of the terminations.", "The slab is bare and stoichiometric. A learned potential (PET-OMat) chose its cut and starting positions, from which r²SCAN relaxed it, with its middle held. A reconstruction may have been missed.", "The remaining notes are on the crystal's structure and ground state.", "The gap in r²SCAN is typically 20 to 30% too narrow, by our tests."], "caution": "Some of these results are doubtful; see the notes after them.", "values": {"mean_surface_energy_J_per_m2": 2.03, "ionisation_energy_eV": [7.64, 5.81], "electron_affinity_eV": [4.87, 3.04], "ionisation_energy_hse06_eV": [8.29, 6.34], "electron_affinity_hse06_eV": [4.5, 2.55], "filled_surface_states_above_valence_top_eV": 1.05, "empty_surface_states_below_conduction_bottom_eV": 1.13, "mean_tensile_surface_stress_averaged_over_directions_N_per_m": 1.4, "outer_atoms_move_out_from_slab_middle_A": [{"N": 0.19}, {"N": -0.44}]}, "structure": {"cell": {"a": 8.215, "c": 5.94}, "sites": [["Ge", "6c", 0.0823, 0.5115, 0], ["Ge", "6c", 0.0859, 0.8326, 0.2963], ["N", "2a", 0, 0, 0.2972], ["N", "2b", "1/3", "2/3", 0.9391], ["N", "6c", 0.0032, 0.6835, 0.0428], ["N", "6c", 0.0447, 0.3884, 0.2722]], "relaxed_in": "r²SCAN", "starting_structure": "a calculated one from the Materials Project", "slab": {"atoms": 140, "thickness_A": 20.5, "surface_cell": {"a": 5.94, "b": 14.23, "gamma": 90.0}}}, "ground_state": {"method": "r²SCAN", "program": "dft", "energy_above_hull_meV_per_atom": 0, "magnetic_order": "none"}, "notes_on_the_results": {"notes": ["Relaxing forms new Ge–N bonds of 2.00 Å in place of severed ones.", "It moves N atoms by up to 1.2 Å, so the values are of a face that has rearranged, and may no longer end as it was cut.", "The slab has a gap of at most 0.7 eV, because its faces have states of their own or charge passes between them. Moments or a larger reconstruction could widen the gap and lower the energy.", "The face's states suggest that broken Ge–N bonds are left dangling, and a face that rebonds can have a far lower energy and other band edges.", "Another cut of this face gives 2.41 J/m², as the mean of its two sides."]}, "run_times": {"this_property": ["The learned potential PET-OMat, first guess at the structure, which DFT may not use (28 atoms): 7 s on 4 vCPUs (AMD EPYC).", "The learned potential PET-OMat, screening and relaxations of candidate slabs, 5 runs: from 1.9 min (at most 128 atoms, 1 face) to 5.9 min (at most 200 atoms, 4 faces) on 16 vCPUs, summing to 20 min.", "r²SCAN single point, 23 runs: from 20 s (84 atoms, 9 k-points, cell with vacuum) to 15 min (140 atoms, 40 k-points, cell with vacuum) on 16 vCPUs, summing to 79 min.", "r²SCAN single point, 6 runs: from 15 s (56 atoms, 4 k-points, cell with vacuum) to 62 s (28 atoms, 90 k-points) on 4 vCPUs (AMD EPYC), summing to 3.2 min.", "r²SCAN relaxation in a fixed cell, 10 runs (cell with vacuum): from 16 s (56 atoms, 4 k-points, 6 steps) to 7.2 min (140 atoms, 21 k-points, 5 steps) on 16 vCPUs, summing to 23 min.", "HSE06 single point with band energies (28 atoms, 36 k-points, bands at 1 k-point): 52 s on 16 vCPUs (AMD EPYC).", "r²SCAN single point with band energies, 2 runs (28 atoms, bands at 1 k-point): 17 s (24 k-points) and 19 s (36 k-points) on 4 vCPUs (AMD EPYC).", "r²SCAN single point with band energies, 2 runs (cell with vacuum): 54 s (84 atoms, 9 k-points, bands at 8 k-points) and 3.4 min (140 atoms, 10 k-points, bands at 18 k-points) on 16 vCPUs.", "HSE06 single point, 2 runs (56 atoms, cell with vacuum): 4.5 min (4 k-points) and 42 min (12 k-points) on 16 vCPUs (AMD EPYC).", "HSE06 single point, 2 runs (84 atoms, cell with vacuum): 33 min (6 k-points) and 70 min (8 k-points) on 32 vCPUs (AMD EPYC).", "Together these used 101 vCPU-hours.", "These runs were for 5 cuts of its faces together."]}}